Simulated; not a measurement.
{"formula": "K3Ag2Cl6", "space_group": "I4/mmm", "property": "relaxed structure and formation energy", "method": {"name": "r²SCAN+rVV10", "program": "dft"}, "notes": ["A learned potential took the relaxation's first steps, and DFT finished it. No distortion of lower symmetry was looked for, except any that an order of spins or orbitals brings, so the crystal may be unstable against one.", "The hull is built from a list of measured and predicted phases of these elements, in the same method. Most of those were relaxed by a learned potential and then loosely by DFT, which in a few left the potential's cell as it was.", "In our tests the cohesive energies of 22 transition metals missed by 0.4 eV per atom on average, and a compound carries its elements' errors in proportion.", "The states at the Fermi level are averaged over about 0.1 eV.", "A label such as K1 counts that element's sites, in the structure's order.", "The formation energy is relative to bcc K, fcc Ag and Cl₂ molecules.", "Our list of phases has no other structure of this formula, so none was compared."], "caution": "Some of these results are doubtful; see the notes after them.", "structure": {"cell": {"a": 4.949, "c": 24.847}, "sites": [["K", "2a", 0, 0, 0], ["K", "4e", 0, 0, 0.1797], ["Ag", "4e", 0, 0, 0.4075], ["Cl", "4e", 0, 0, 0.3016], ["Cl", "8g", 0, 0.5, 0.079]], "relaxed_in": "r²SCAN+rVV10", "before_relaxation": {"source": "a calculated one from the Alexandria database", "space_group": "I4/mmm", "cell": {"a": 5.006, "c": 26.075}, "sites": [["K", "2a", 0, 0, 0], ["K", "4e", 0, 0, 0.1834], ["Ag", "4e", 0, 0, 0.4039], ["Cl", "4e", 0, 0, 0.3014], ["Cl", "8g", 0, 0.5, 0.0796]]}}, "values": {"formation_energy_eV_per_atom": -1.536, "energy_above_hull_meV_per_atom": 21, "cohesive_energy_eV_per_atom": 3.08, "band_gap_eV": 0.0, "states_at_fermi_level_per_eV_per_atom": 0.12, "unenhanced_sommerfeld_coefficient_mJ_per_K2_per_mol_of_atoms": 0.28, "density_g_per_cm3": 2.98, "volume_Å3_per_atom": 27.67, "magnetic_order": "none", "dimensions_of_bonding": 3, "is_polar": false, "nearest_neighbours_Å": {"Ag–Cl": 2.5, "K–Cl": 3.03}, "neighbours": {"K1": "8 Cl at 3.16 Å [KCl₈ cube]", "K2": "9 Cl (1 at 3.03, 4 at 3.52 and 4 at 3.53 Å)", "Ag": "5 Cl (4 at 2.50 and 1 at 2.63 Å) [AgCl₅ square pyramid]", "Cl1": "1 Ag at 2.63 Å and 5 K (1 at 3.03 and 4 at 3.53 Å)", "Cl2": "2 Ag at 2.50 Å (164° apart) and 4 K (2 at 3.16 and 2 at 3.52 Å)"}, "lowest_mixture_of_other_formulas": [{"formula": "KAgCl3", "space_group": "Pnma", "share_of_atoms": 0.455, "formation_energy_eV_per_atom": -1.326, "structure_is_from": "Alexandria"}, {"formula": "KCl", "space_group": "Fm-3m", "share_of_atoms": 0.364, "formation_energy_eV_per_atom": -2.288, "structure_is_from": "the Materials Project"}, {"formula": "AgCl", "space_group": "Fm-3m", "share_of_atoms": 0.182, "formation_energy_eV_per_atom": -0.673, "structure_is_from": "the Materials Project"}], "energy_above_that_mixture_meV_per_atom": 21}, "notes_on_the_results": {"notes": ["Through its 5 Cl, Ag shares corners with 4 Ag (Ag–Cl–Ag 164°). That count leaves out K.", "The relaxed crystal is itself among the listed phases, one from Alexandria.", "No lower state came from starting with parallel or opposed spins.", "By the formula's charges, there are holes on its Ag or its anions, which r²SCAN+rVV10 may spread too far. So the real crystal may have moments or a gap, as most other salts with such holes do in our calculations."], "on_the_method": {"known_error": "On compounds with a large volume per atom in our tests, it missed measured formation enthalpies by 0.06 eV per atom and volumes by 1.7% on average. Its competing phases and elements may have used any of our builds. Put on one zero, their energies agreed within 0.13 meV per atom in nine of ten, but about one magnetic run in fifty ended in another state."}}, "run_times": {"relaxation_and_ground_state": ["The learned potential PET-MAD, first guess at the structure, which DFT may not use (11 atoms): 10 s on 4 vCPUs (AMD EPYC).", "r²SCAN+rVV10 single point, 10 runs: from 8 s (11 atoms, 49 k-points, spin-polarised) to 61 s (22 atoms, 36 k-points, spin-polarised, light settings) on 4 vCPUs, summing to 3.5 min.", "r²SCAN+rVV10 relaxation (11 atoms, 128 k-points, 8 steps): 20 s on 4 vCPUs (Intel Xeon 6975P-C).", "r²SCAN+rVV10 single point with band energies (11 atoms, 144 k-points, bands at 91 k-points): 8 s on 16 vCPUs (AMD EPYC).", "Together these used 18 vCPU-minutes."]}}